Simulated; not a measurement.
{"formula": "BaMn2O4", "space_group": "P2_1/m", "property": "phonon spectrum", "method": {"name": "harmonic phonons by finite displacements in r²SCAN+U", "program": "The DFT code for the forces and phonopy 4.13 for the interpolation, with our own scripts for the force constants and sums", "known_error": "In our tests of r²SCAN on magnetic insulators, mostly with a U, the highest optical frequency at Γ, without any longitudinal shift, was typically 1% from the measured one and at worst 35% (17 crystals), and the entropy, which lacks the spins' part, up to 22% too low (4)."}, "notes": ["The force constants are from frozen waves at 8 distinct wavevectors, on a superlattice that is at least 9 Å across.", "Its magnetic state has less symmetry than its space group, as has any distortion that comes with it, which can split modes, and where it makes two kinds of one named point, the softer is listed.", "The LO–TO splitting is from Born charges and ε∞ found by perturbation theory with PBEsol+U, on the crystal as relaxed in PBEsol+U, with a U of 3.9 eV on Mn, so the longitudinal modes and the highest frequency are less sure than the rest.", "The optical frequencies at Γ are without the shift of the longitudinal modes.", "On a superlattice under 10 Å across the displacements may be off by 5% or more, since it has few of the long waves on which they rest.", "The sums over the modes are given whether or not the crystal survives to each temperature, and leave out anharmonicity, thermal expansion and the spins' part.", "An instability between the calculated wavevectors could be missed, as could a weak one to a uniform strain.", "The Debye temperature is that of a Debye spectrum with the same mean frequency, and can lie far from the usual one, which rests on the sound waves.", "The dispersion's lines are in the reciprocal axes of the conventional cell, and run from Γ up to the wave that doubles the primitive cell. A point with * is interpolated, which is least sure for the lowest branches, and can make a real mode imaginary. At ζ = 0 the longitudinal modes have their shift for that direction. On a superlattice under 10 Å across, a low mode with * can be off by half or more, as one was in our test of HfVGe. The moments make some equivalent directions unlike. Each line is only one of those, and its indices don't say which.", "Wavevectors q are in the reciprocal axes of the conventional cell.", "The remaining notes are on the crystal's structure and ground state.", "In our tests on oxides, the gap in r²SCAN with a U missed measured ones by 0.5 eV on average, and was about as often too wide as too narrow.", "r²SCAN+U can choose the wrong magnetic order, or give one to a crystal that really has none."], "structure": {"cell": {"a": 5.696, "b": 4.641, "c": 7.52, "beta": 100.88}, "sites": [["Ba", "2e", 0.2264, 0.25, 0.4091], ["Mn", "2e", 0.3484, 0.25, 0.8843], ["Mn", "2e", 0.8456, 0.25, 0.8951], ["O", "2e", 0.0442, 0.25, 0.7098], ["O", "2e", 0.1433, 0.25, 0.0625], ["O", "2e", 0.5601, 0.25, 0.7085], ["O", "2e", 0.6379, 0.25, 0.0652]], "relaxed_in": "r²SCAN+U (U = 1.7 eV on Mn)", "starting_structure": "a calculated one from the Open Quantum Materials Database"}, "values": {"has_imaginary_modes": false, "highest_frequency_cm-1": 689, "optical_frequencies_at_gamma_cm-1": [70, 91, 94, 110, 126, 137, 138, 149, 166, 181, 182, 208, 240, 249, 252, 260, 261, 285, 293, 293, 360, 362, 370, 374, 410, 425, 430, 461, 486, 501, 511, 531, 535, 544, 572, 586, 594, 606, 635], "highest_longitudinal_frequency_at_gamma_cm-1": 680, "frequencies_at_zone_boundary_cm-1": {"q = (0, 0, 1/2)": [40, 41, 47, 63, 105, 111, 113, 137, 138, 141, 149, 160, 166, 183, 231, 240, 251, 252, 261, 261, 282, 292, 293, 360, 361, 372, 374, 411, 430, 432, 461, 486, 504, 505, 528, 538, 567, 583, 587, 595, 623, 689], "q = (1/2, 1/2, 1/2)": [65, 65, 103, 105, 115, 116, 124, 130, 170, 171, 185, 186, 212, 213, 256, 258, 272, 272, 280, 281, 283, 283, 308, 310, 320, 324, 445, 446, 453, 453, 497, 498, 518, 519, 534, 534, 564, 564, 591, 592, 601, 602], "q = (1/2, 1/2, 0)": [65, 66, 94, 94, 108, 109, 127, 131, 165, 166, 189, 189, 217, 218, 258, 259, 274, 275, 275, 275, 283, 283, 307, 316, 319, 329, 446, 447, 450, 450, 492, 493, 509, 509, 534, 535, 564, 565, 599, 600, 606, 608], "q = (1/2, 0, 0)": [67, 69, 77, 78, 107, 108, 110, 131, 160, 167, 176, 179, 187, 196, 214, 217, 250, 250, 255, 265, 267, 271, 290, 290, 373, 381, 440, 443, 447, 457, 483, 496, 512, 513, 533, 544, 552, 561, 578, 601, 657, 663], "q = (1/2, 0, 1/2)": [70, 73, 77, 83, 110, 118, 131, 133, 146, 160, 175, 179, 188, 195, 215, 217, 248, 249, 253, 264, 268, 272, 290, 291, 374, 381, 440, 441, 451, 459, 488, 506, 513, 521, 521, 546, 548, 561, 585, 615, 636, 638], "q = (0, 1/2, 1/2)": [78, 78, 89, 89, 97, 98, 118, 119, 149, 156, 177, 182, 199, 203, 226, 229, 266, 268, 283, 283, 290, 297, 366, 366, 373, 377, 380, 384, 432, 432, 475, 475, 502, 503, 537, 538, 564, 566, 590, 592, 618, 618], "q = (0, 1/2, 0)": [81, 81, 93, 94, 100, 100, 118, 118, 136, 137, 164, 177, 212, 214, 226, 228, 265, 268, 269, 270, 289, 297, 366, 367, 376, 376, 411, 411, 429, 429, 474, 474, 506, 507, 538, 539, 565, 566, 576, 578, 610, 611]}, "dispersion_cm-1": {"(ζ, 0, 0)": {"ζ = 0": [0, 0, 0, 80, 91, 94, 110, 126, 137, 138, 149, 167, 181, 183, 208, 240, 249, 252, 260, 262, 285, 293, 293, 361, 362, 371, 374, 410, 425, 430, 486, 501, 502, 529, 531, 544, 572, 586, 594, 606, 633, 666], "ζ = 1/4*": [33, 42, 66, 89, 101, 107, 123, 136, 141, 146, 165, 170, 179, 204, 209, 226, 230, 245, 250, 253, 261, 281, 329, 339, 351, 396, 398, 409, 446, 456, 478, 486, 512, 522, 531, 542, 563, 576, 590, 611, 636, 667], "ζ = 1/2": [67, 69, 77, 78, 107, 108, 110, 131, 160, 167, 176, 179, 187, 196, 214, 217, 250, 250, 255, 265, 267, 271, 290, 290, 373, 381, 440, 443, 447, 457, 483, 496, 512, 513, 533, 544, 552, 561, 578, 601, 657, 663]}, "(0, ζ, 0)": {"ζ = 0": [0, 0, 0, 70, 94, 107, 110, 126, 138, 149, 166, 181, 182, 208, 222, 240, 249, 252, 260, 261, 291, 293, 360, 362, 370, 374, 410, 419, 427, 430, 461, 486, 501, 511, 531, 535, 544, 572, 586, 594, 606, 635], "ζ = 1/4*": [49, 49, 76, 86, 97, 102, 104, 123, 138, 148, 165, 176, 203, 207, 231, 236, 247, 262, 264, 268, 290, 296, 363, 365, 372, 376, 409, 418, 427, 429, 464, 482, 503, 510, 535, 537, 549, 573, 582, 591, 599, 627], "ζ = 1/2": [81, 81, 93, 94, 100, 100, 118, 118, 136, 137, 164, 177, 212, 214, 226, 228, 265, 268, 269, 270, 289, 297, 366, 367, 376, 376, 411, 411, 429, 429, 474, 474, 506, 507, 538, 539, 565, 566, 576, 578, 610, 611]}, "(0, 0, ζ)": {"ζ = 0": [0, 0, 0, 70, 91, 94, 110, 126, 137, 138, 149, 167, 181, 208, 219, 240, 249, 252, 260, 264, 285, 293, 293, 360, 362, 372, 374, 410, 427, 430, 461, 486, 501, 511, 531, 541, 570, 572, 594, 605, 606, 680], "ζ = 1/4*": [20, 25, 63, 70, 77, 102, 111, 132, 137, 138, 149, 166, 182, 188, 227, 240, 250, 252, 260, 263, 284, 292, 293, 360, 362, 372, 374, 411, 428, 431, 461, 486, 502, 509, 530, 540, 568, 576, 593, 597, 617, 685], "ζ = 1/2": [40, 41, 47, 63, 105, 111, 113, 137, 138, 141, 149, 160, 166, 183, 231, 240, 251, 252, 261, 261, 282, 292, 293, 360, 361, 372, 374, 411, 430, 432, 461, 486, 504, 505, 528, 538, 567, 583, 587, 595, 623, 689]}}, "density_of_states": {"bin_width_cm-1": 40, "percent_of_modes": [0, 5, 10, 7, 8, 8, 11, 5, 4, 5, 4, 5, 7, 7, 7, 5, 1, 0]}, "mean_frequency_cm-1": 324, "mean_frequency_by_element_cm-1": {"Ba": 105, "Mn": 272, "O": 406}, "debye_temperature_of_the_mean_frequency_K": 622, "widest_gap_cm-1": 0, "zero_point_energy_meV_per_atom": 60.3, "vibrational_free_energy_meV_per_atom": {"50 K": 60, "100 K": 58, "200 K": 48, "298 K": 30, "600 K": -64, "1000 K": -243}, "vibrational_entropy_J_per_K_mol_atoms": {"50 K": 1.7, "100 K": 5.7, "200 K": 14.2, "298 K": 21.4, "600 K": 36.8, "1000 K": 49.0}, "isochoric_heat_capacity_J_per_K_mol_atoms": {"50 K": 3.5, "100 K": 8.7, "200 K": 16.1, "298 K": 19.8, "600 K": 23.4, "1000 K": 24.4}, "isochoric_specific_heat_at_298_K_J_per_g_K": 0.446, "mean_on_site_force_constant_N_per_m": {"Ba": 109, "Mn": 314, "O": 176}, "rms_displacement_along_one_axis_at_298_K_Å": {"Ba": 0.089, "Mn": 0.075, "O": 0.085}, "rms_displacement_along_one_axis_at_0_K_Å": {"Ba": 0.037, "Mn": 0.04, "O": 0.057}, "rms_displacement_by_axis_at_298_K_Å": {"Ba": {"a": 0.099, "b": 0.09, "c": 0.077}, "Mn": {"a": 0.061, "b": 0.092, "c": 0.069}, "O": {"a": 0.073, "b": 0.102, "c": 0.077}}}, "ground_state": {"method": "r²SCAN+U", "program": "dft", "energy_above_hull_meV_per_atom": 11, "magnetic_order": "antiferromagnetic"}, "notes_on_the_results": {"notes": ["The zone's boundary is listed only where a wave doubles the cell. The softest mode there has 63% of its kinetic energy on Mn and 34% on O, and moves the atoms mostly along a.", "The spectrum has no gap wider than 6 cm⁻¹.", "The forces are those of its calculated antiferromagnetic order at 0 K.", "The remaining notes are on the crystal's structure and ground state.", "Only estimates put some other structures of this formula higher, so one may still be lower. They rest partly on a stored DFT result in the DFT code's r²SCAN+U+rVV10, shifted by a fit to the scale of the DFT code's r²SCAN+U, and partly on structures that a learned potential relaxed, and DFT didn't."]}, "run_times": {"this_property": ["r²SCAN+U single point, 190 runs (spin-polarised): from 24 s (28 atoms, 64 k-points) to 1.8 min (56 atoms, 32 k-points) on 16 vCPUs, summing to 2.6 h.", "PBEsol+U single point, 3 runs (28 atoms, spin-polarised): from 35 s to 44 s (both of those: 24 k-points) on 4 vCPUs, summing to 1.9 min.", "PBEsol+U search for the lowest filling of the orbitals (28 atoms, 8 k-points, spin-polarised, light settings): 26 s on 4 vCPUs (Intel Xeon 6975P-C).", "PBEsol+U relaxation (28 atoms, 24 k-points, spin-polarised, 6 steps): 4 s on one H100 GPU.", "PBEsol+U single point with band energies (28 atoms, 112 k-points, bands at 106 k-points, spin-polarised): 32 s on 16 vCPUs (AMD EPYC).", "PBEsol+U single point with band energies (28 atoms, 112 k-points, bands at 45 k-points, spin-polarised): 1.9 min on 4 vCPUs (Intel Xeon Platinum 8488C).", "PBEsol+U DFPT permittivity and Born charges with their ground state (28 atoms, 72 k-points, 288-point k-mesh for the field's response in a reduced basis, spin-polarised): 8.4 min on one H100 GPU.", "phonopy, phonon spectrum and thermal properties from given force constants (14 atoms): 6 s on 4 vCPUs (AMD EPYC).", "phonopy, phonon density of states from given force constants (14 atoms): 4 s on 4 vCPUs (AMD EPYC).", "phonopy, phonon dispersion from given force constants (14 atoms): 2 s on 4 vCPUs (AMD EPYC).", "Together these used 42 vCPU-hours and 8.4 min of an H100."]}}